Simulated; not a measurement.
{"formula": "Y2Ti2O7", "space_group": "Fd-3m", "property": "relaxed structure and ground state", "method": {"name": "B3LYP", "program": "dft", "in_general": "The crystal is relaxed with density functional theory in a plane-wave PAW code, using B3LYP, a hybrid functional that was fitted to molecules, with a fifth of exact exchange, with spin. DFT starts from a learned potential's guess (PET-MAD or PET-OMat) where that lies near the starting structure, and from the starting structure too where the guess goes far. A few collinear magnetic orders are tried wherever a moment survives, and the relaxation keeps the starting symmetry unless such an order lowers it. All this is at 0 K, for perfectly ordered crystals, without zero-point energy, spin–orbit coupling, a Hubbard U or long-range dispersion forces. Here r²SCAN relaxes each crystal first and searches its magnetic orders. B3LYP then relaxes it again on a coarser k-mesh, and its energy is corrected to the usual mesh by the change that r²SCAN shows between the two. In HSE06, where we tested it, that leaves an error of about 2 meV per atom in an insulator, and up to 20 in a metal. Where both functionals give a crystal no moments and a gap of over 0.15 eV, and r²SCAN shows that the coarser mesh displaces its structure, that is corrected in the same way."}, "structure": {"origin_choice": 2, "cell": {"a": 10.149}, "sites": [["Y", "16c", 0, 0, 0], ["Ti", "16d", 0.5, 0.5, 0.5], ["O", "8a", 0.125, 0.125, 0.125], ["O", "48f", 0.4212, 0.125, 0.125]], "relaxed_in": "B3LYP", "starting_structure": "a measured one from the Crystallography Open Database", "before_relaxation": {"space_group": "Fd-3m", "origin_choice": 2, "cell": {"a": 10.099}, "sites": [["Y", "16c", 0, 0, 0], ["Ti", "16d", 0.5, 0.5, 0.5], ["O", "8a", 0.125, 0.125, 0.125], ["O", "48f", 0.4247, 0.125, 0.125]]}}, "values": {"volume_Å3_per_atom": 11.88, "density_g_per_cm3": 4.9, "band_gap_eV": 4.72, "least_direct_gap_eV": 4.73, "magnetic_order": "none"}, "measured": ["Measured at 293 K: a = 10.099 Å (Chtoun et al., European Journal of Solid State and Inorganic Chemistry 34, 553, 1997; COD 4030878). The relaxed volume is 1.5% larger. In the measured cell, the relaxed fractional coordinates put every atom within 0.04 Å of its measured place."], "notes_on_the_results": {"notes": ["Relaxed Y₂Ti₂O₇: space group Fd-3m, 22 atoms in the primitive cell, 11.88 Å³ per atom, 4.90 g/cm³", "Neighbours: Y has 8 O (2 at 2.20 and 6 at 2.50 Å, the nearest two 180° apart). Ti has 6 O at 1.96 Å [TiO₆ octahedron, angles 84 to 96°]. O1 has 4 Y at 2.20 Å. O2 has 2 Ti at 1.96 Å (132° apart) and 2 Y at 2.50 Å. The shortest Y–Y distance is 3.59 Å, Y–Ti 3.59 Å and Ti–Ti 3.59 Å.", "Formation energy: −3.683 eV per atom, from hcp Y (space group P6_3/mmc, antiferromagnetic in the lowest state that our search found in B3LYP, unlike the real metal), hcp Ti (space group P6_3/mmc) and O₂ molecules.", "Magnetism: no moments.", "r²SCAN had relaxed the crystal to 11.69 Å³ per atom.", "Band gap (B3LYP): 4.72 eV, indirect, from X to Γ. The least direct gap is 4.73 eV, at Γ. On this structure r²SCAN's gap is 3.26 eV, and its least direct gap is 3.28 eV."]}, "run_times": {"this_calculation": ["r²SCAN single point, 4 runs (22 atoms): from 5 s (16 k-points) to 34 s (4×4×4 k-mesh, spin-polarised) on 4 vCPUs, summing to 65 s.", "r²SCAN relaxation (22 atoms, 4×4×4 k-mesh, 4 steps): 37 s on 4 vCPUs (Intel Xeon).", "B3LYP relaxation (22 atoms, 16 k-points, 4 steps): 71 s on 16 vCPUs (Intel Xeon).", "r²SCAN single point with band energies, 2 runs (22 atoms, 4×4×4 k-mesh): 11 s (bands at 20 k-points) and 11 s (bands at 5 k-points) on 4 vCPUs.", "B3LYP single point with band energies (22 atoms, 3×3×3 k-mesh, bands at 3 k-points): 31 s on 16 vCPUs (AMD EPYC).", "Together these used 35 vCPU-minutes."]}}